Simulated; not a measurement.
{"pair": "Kr–Au", "atomic_numbers": [36, 79], "series": ["Short-range repulsion between Kr and another atom", "Short-range repulsion between Au and another atom"], "about": "The energy of two neutral atoms as they're pushed together, over that of the separate atoms in the same method. It sets how an ion scatters and slows in plasma etching, sputtering and implantation. Each value is that of the lowest electronic state found with the nuclei at rest. A real collision can be too fast to stay in that state, and can eject electrons, and in a solid the neighbours change the last few eV.", "method": "All-electron calculations in PySCF, spin-unrestricted, with scalar relativity (spin-free X2C), Gaussian nuclei, density fitting and no spin–orbit coupling. The basis is Dyall's uncontracted all-electron triple-zeta one, to which we added even-tempered diffuse functions, and d and f functions in its gaps. It has no counterpoise correction. Of the functionals, r²SCAN is the main one, and only ωB97M-V has a term for dispersion.", "search": "At each distance r²SCAN searched the spins and the numbers of filled σ, π, δ and φ orbitals, in the like double-zeta basis, with real orbitals and the symmetry C2v. It moved one electron at a time, tried the neighbouring distances' configurations and orbitals, and tried opposite spins on the two atoms. The other methods ranked up to twelve of its configurations within 2 eV of its lowest, in that basis. Its own lowest few and each of theirs were then run in the triple-zeta basis, where each method gives its lowest. They all start from r²SCAN's orbitals, so they can miss a state that it puts higher or lacks, as where Hartree–Fock would part the two spins further, or slide into another of the same symmetry. No solution's stability was tested, so one may be a saddle point, and too high. For each free atom, up to eight within 2 eV were run in every method. A d-block atom was also run from every high-spin filling of its s and d orbitals, and of their hybrids. Under about 100 eV, Hartree–Fock then made a like search of its own for the pair, and gives the lower of its two results. MP2 and CCSD(T) weren't run on that search's states.", "correlated_methods": "CCSD(T) is unrestricted MP2 in the triple-zeta basis, plus the difference between CCSD(T) and MP2 in the double-zeta one, without its highest empty orbitals. For the pair it's the lowest over the configurations that are lowest in r²SCAN, ωB97M-V or MP2. A run with an amplitude over 0.6 has broken down, and isn't counted, for the pair or for an atom. CCSD(T) also needs the same Hartree–Fock determinant in both bases. So under 100 eV it isn't given where a jump in the difference between their MP2 correlation energies suggests otherwise, as at about 0.2% of points. MP2 and CCSD(T) correlate the outer 19 of the 115 electrons, and are given only at distances where a gap still lies between those and the rest. In MP2 tests of four heavy pairs that freeze shallow shells, that raised the repulsion by up to 4% at 20 to 110 eV, and by up to 16% at a few eV.", "formulas": "ZBL, Kr–C and Molière aren't calculations of this pair. They're the general screened Coulomb formulas that simulators of sputtering and implantation use, with the last two on Firsov's screening length, as in SDTrimSP's manual (Mutzke et al., report IPP 2019-02).", "numerical_checks": "A sample of 89 pairs was searched again, about twice as widely. Atoms with open d shells are the hardest to search, and there is one such atom in 39 of those pairs, and two in 14. Of the sample's 1845 distances, the second search was over 0.05 eV lower at 5 (at worst by 0.08 eV, for Mg–La at 2.2 Å, or 4% of its energy of 2.11 eV), and the first at 4 (at worst by 0.12 eV, for Br–Zr at 2 Å, or 7.1% of its energy of -1.67 eV). At 24 test geometries of 12 pairs, a much finer grid, exact integrals on the same density, and dropping fewer nearly dependent functions each moved r²SCAN's repulsion by at most 0.004 eV, and at most 0.7%.", "lab_check": "This sort of pair hasn't been checked against measurements, which we have only for pairs of noble gases. Pairs of noble gases missed our check against 26 curves of 14 pairs, which were fitted to the scattering of fast beams between 1954 and 1974, and mostly come from one review (Leonas, Sov. Phys. Usp. 15, 266 (1973)). At the middles of those curves, from 0.4 to 78 eV, r²SCAN's closest approach is off by a mean 5.4% (the mark was 5%, the signed mean is +3.7% and the worst 13%), CCSD(T)'s by 5.4% and the ZBL formula's by 9.7%. In its changes between pairs, of a mean 0.61 Å, r²SCAN is off by 21% (the mark was a third), with the right sign in 219 of the 222 over 0.1 Å.", "free_atoms_in_r²SCAN": {"Kr": {"spin": 0, "highest_filled_level_eV": -9.65}, "Au": {"spin": 1, "highest_filled_level_eV": -6.33}}, "energies_eV": [{"distance_Å": 0.35, "r²SCAN": 9699.7, "LDA": 9677.2, "PBE0": 9694.0, "ωB97M-V": 9699.5, "Hartree–Fock": 9709.3, "ZBL": 10554.8, "Kr–C": 9479.0, "Molière": 10832.7}, {"distance_Å": 0.4, "r²SCAN": 6691.4, "LDA": 6672.7, "PBE0": 6687.3, "ωB97M-V": 6691.6, "Hartree–Fock": 6701.0, "ZBL": 7259.5, "Kr–C": 6456.6, "Molière": 7718.9}, {"distance_Å": 0.45, "r²SCAN": 4717.5, "LDA": 4701.2, "PBE0": 4714.1, "ωB97M-V": 4717.6, "Hartree–Fock": 4726.6, "ZBL": 5134.7, "Kr–C": 4517.6, "Molière": 5615.8}, {"distance_Å": 0.5, "r²SCAN": 3353.8, "LDA": 3340.6, "PBE0": 3350.9, "ωB97M-V": 3353.8, "Hartree–Fock": 3359.2, "MP2": 3355.1, "CCSD(T)": 3356.0, "ZBL": 3715.1, "Kr–C": 3231.9, "Molière": 4148.6}, {"distance_Å": 0.6, "r²SCAN": 1789.1, "LDA": 1780.0, "PBE0": 1787.5, "ωB97M-V": 1789.2, "Hartree–Fock": 1792.3, "MP2": 1788.8, "CCSD(T)": 1789.5, "ZBL": 2049.8, "Kr–C": 1743.6, "Molière": 2339.0}, {"distance_Å": 0.7, "r²SCAN": 1035.7, "LDA": 1028.7, "PBE0": 1034.9, "ωB97M-V": 1036.2, "Hartree–Fock": 1039.8, "MP2": 1036.3, "CCSD(T)": 1037.0, "ZBL": 1192.2, "Kr–C": 992.1, "Molière": 1359.4}, {"distance_Å": 0.8, "r²SCAN": 627.6, "LDA": 621.9, "PBE0": 627.2, "ωB97M-V": 628.3, "Hartree–Fock": 632.2, "MP2": 628.6, "CCSD(T)": 629.6, "ZBL": 721.3, "Kr–C": 586.4, "Molière": 807.1}, {"distance_Å": 0.9, "r²SCAN": 385.9, "LDA": 381.4, "PBE0": 385.7, "ωB97M-V": 386.7, "Hartree–Fock": 390.1, "MP2": 386.8, "CCSD(T)": 387.7, "ZBL": 450.2, "Kr–C": 356.2, "Molière": 486.9}, {"distance_Å": 1.0, "r²SCAN": 239.9, "LDA": 236.4, "PBE0": 239.9, "ωB97M-V": 240.6, "Hartree–Fock": 243.4, "MP2": 240.3, "CCSD(T)": 241.2, "ZBL": 288.5, "Kr–C": 220.8, "Molière": 297.4}, {"distance_Å": 1.1, "r²SCAN": 151.6, "LDA": 148.7, "PBE0": 151.6, "ωB97M-V": 152.3, "Hartree–Fock": 154.5, "MP2": 151.6, "CCSD(T)": 152.5, "ZBL": 189.1, "Kr–C": 139.0, "Molière": 183.5}, {"distance_Å": 1.2, "r²SCAN": 97.3, "LDA": 94.95, "PBE0": 97.39, "ωB97M-V": 97.96, "Hartree–Fock": 99.99, "MP2": 97.22, "CCSD(T)": 98.0, "ZBL": 126.6, "Kr–C": 88.46, "Molière": 114.2}, {"distance_Å": 1.3, "r²SCAN": 63.19, "LDA": 61.2, "PBE0": 63.32, "ωB97M-V": 63.82, "Hartree–Fock": 65.69, "MP2": 63.05, "CCSD(T)": 63.8, "ZBL": 86.32, "Kr–C": 56.82, "Molière": 71.53}, {"distance_Å": 1.4, "r²SCAN": 41.26, "LDA": 39.56, "PBE0": 41.42, "ωB97M-V": 41.88, "Hartree–Fock": 43.59, "MP2": 41.13, "CCSD(T)": 41.82, "ZBL": 59.88, "Kr–C": 36.76, "Molière": 45.08}, {"distance_Å": 1.5, "r²SCAN": 26.95, "LDA": 25.49, "PBE0": 27.13, "ωB97M-V": 27.54, "Hartree–Fock": 29.11, "MP2": 26.85, "CCSD(T)": 27.47, "ZBL": 42.18, "Kr–C": 23.93, "Molière": 28.56}, {"distance_Å": 1.6, "r²SCAN": 17.54, "LDA": 16.29, "PBE0": 17.74, "ωB97M-V": 18.1, "Hartree–Fock": 19.52, "MP2": 17.48, "CCSD(T)": 18.02, "ZBL": 30.12, "Kr–C": 15.65, "Molière": 18.17}, {"distance_Å": 1.8, "r²SCAN": 7.292, "LDA": 6.371, "PBE0": 7.526, "ωB97M-V": 7.774, "Hartree–Fock": 8.923, "MP2": 7.314, "CCSD(T)": 7.687, "ZBL": 15.93, "Kr–C": 6.777, "Molière": 7.441}, {"distance_Å": 2.0, "r²SCAN": 2.943, "LDA": 2.244, "PBE0": 3.178, "ωB97M-V": 3.336, "Hartree–Fock": 4.262, "MP2": 3.025, "CCSD(T)": 3.256, "ZBL": 8.755, "Kr–C": 2.973, "Molière": 3.085}, {"distance_Å": 2.2, "r²SCAN": 1.142, "LDA": 0.601, "PBE0": 1.359, "ωB97M-V": 1.45, "Hartree–Fock": 2.196, "MP2": 1.265, "CCSD(T)": 1.396, "ZBL": 4.956, "Kr–C": 1.318, "Molière": 1.292}, {"distance_Å": 2.4, "r²SCAN": 0.414, "LDA": -0.008, "PBE0": 0.6, "ωB97M-V": 0.641, "Hartree–Fock": 1.235, "MP2": 0.547, "CCSD(T)": 0.621, "ZBL": 2.869, "Kr–C": 0.589, "Molière": 0.546}, {"distance_Å": 2.6, "r²SCAN": 0.124, "LDA": -0.203, "PBE0": 0.273, "ωB97M-V": 0.278, "Hartree–Fock": 0.742, "MP2": 0.237, "CCSD(T)": 0.285, "ZBL": 1.688, "Kr–C": 0.265, "Molière": 0.232}, {"distance_Å": 2.8, "r²SCAN": 0.008, "LDA": -0.24, "PBE0": 0.122, "ωB97M-V": 0.105, "Hartree–Fock": 0.46, "MP2": 0.088, "CCSD(T)": 0.125, "ZBL": 1.005, "Kr–C": 0.12, "Molière": 0.099}, {"distance_Å": 3.0, "r²SCAN": -0.038, "LDA": -0.22, "PBE0": 0.049, "ωB97M-V": 0.021, "Hartree–Fock": 0.289, "MP2": 0.012, "CCSD(T)": 0.043, "ZBL": 0.605, "Kr–C": 0.055, "Molière": 0.043}], "closest_approach": {"about": "The turning point of a head-on collision with that energy in the centre-of-mass frame, by interpolating each method's energies.", "values": [{"energy_eV": 1, "distance_Å": {"r²SCAN": 2.227, "LDA": 2.13, "PBE0": 2.274, "ωB97M-V": 2.291, "Hartree–Fock": 2.48, "MP2": 2.256, "CCSD(T)": 2.281, "ZBL": 2.802, "Kr–C": 2.268, "Molière": 2.259}, "formulas'_errors_in_%_of_r²SCAN's_distance": {"ZBL": 25.8, "Kr–C": 1.8, "Molière": 1.4}, "of_the_methods_but_Hartree–Fock": {"spread_in_%_of_r²SCAN's_distance": 7.2, "against_ZBL": "all stop the atoms closer together"}}, {"energy_eV": 3, "distance_Å": {"r²SCAN": 1.996, "LDA": 1.947, "PBE0": 2.013, "ωB97M-V": 2.025, "Hartree–Fock": 2.103, "MP2": 2.002, "CCSD(T)": 2.019, "ZBL": 2.383, "Kr–C": 1.998, "Molière": 2.006}, "formulas'_errors_in_%_of_r²SCAN's_distance": {"ZBL": 19.4, "Kr–C": 0.1, "Molière": 0.5}, "of_the_methods_but_Hartree–Fock": {"spread_in_%_of_r²SCAN's_distance": 3.9, "against_ZBL": "all stop the atoms closer together"}}, {"energy_eV": 10, "distance_Å": {"r²SCAN": 1.728, "LDA": 1.705, "PBE0": 1.734, "ωB97M-V": 1.74, "Hartree–Fock": 1.77, "MP2": 1.728, "CCSD(T)": 1.738, "ZBL": 1.955, "Kr–C": 1.707, "Molière": 1.733}, "formulas'_errors_in_%_of_r²SCAN's_distance": {"ZBL": 13.1, "Kr–C": -1.3, "Molière": 0.3}, "of_the_methods_but_Hartree–Fock": {"spread_in_%_of_r²SCAN's_distance": 2.0, "against_ZBL": "all stop the atoms closer together"}}, {"energy_eV": 30, "distance_Å": {"r²SCAN": 1.475, "LDA": 1.463, "PBE0": 1.476, "ωB97M-V": 1.48, "Hartree–Fock": 1.493, "MP2": 1.474, "CCSD(T)": 1.479, "ZBL": 1.601, "Kr–C": 1.447, "Molière": 1.489}, "formulas'_errors_in_%_of_r²SCAN's_distance": {"ZBL": 8.6, "Kr–C": -1.9, "Molière": 1.0}, "of_the_methods_but_Hartree–Fock": {"spread_in_%_of_r²SCAN's_distance": 1.1, "against_ZBL": "all stop the atoms closer together"}}, {"energy_eV": 100, "distance_Å": {"r²SCAN": 1.194, "LDA": 1.188, "PBE0": 1.194, "ωB97M-V": 1.195, "Hartree–Fock": 1.2, "MP2": 1.194, "CCSD(T)": 1.195, "ZBL": 1.261, "Kr–C": 1.173, "Molière": 1.228}, "formulas'_errors_in_%_of_r²SCAN's_distance": {"ZBL": 5.6, "Kr–C": -1.8, "Molière": 2.9}, "of_the_methods_but_Hartree–Fock": {"spread_in_%_of_r²SCAN's_distance": 0.6, "against_ZBL": "all stop the atoms closer together"}}, {"energy_eV": 300, "distance_Å": {"r²SCAN": 0.953, "LDA": 0.95, "PBE0": 0.953, "ωB97M-V": 0.953, "Hartree–Fock": 0.955, "MP2": 0.953, "CCSD(T)": 0.954, "ZBL": 0.991, "Kr–C": 0.935, "Molière": 0.998}, "formulas'_errors_in_%_of_r²SCAN's_distance": {"ZBL": 4.0, "Kr–C": -1.8, "Molière": 4.8}, "of_the_methods_but_Hartree–Fock": {"spread_in_%_of_r²SCAN's_distance": 0.4, "against_ZBL": "all stop the atoms closer together"}}, {"energy_eV": 1000, "distance_Å": {"r²SCAN": 0.707, "LDA": 0.705, "PBE0": 0.707, "ωB97M-V": 0.707, "Hartree–Fock": 0.708, "MP2": 0.707, "CCSD(T)": 0.707, "ZBL": 0.734, "Kr–C": 0.699, "Molière": 0.758}, "formulas'_errors_in_%_of_r²SCAN's_distance": {"ZBL": 3.9, "Kr–C": -1.2, "Molière": 7.3}, "of_the_methods_but_Hartree–Fock": {"spread_in_%_of_r²SCAN's_distance": 0.2, "against_ZBL": "all stop the atoms closer together"}}, {"energy_eV": 3000, "distance_Å": {"r²SCAN": 0.517, "LDA": 0.516, "PBE0": 0.517, "ωB97M-V": 0.517, "Hartree–Fock": 0.517, "MP2": 0.517, "CCSD(T)": 0.517, "ZBL": 0.535, "Kr–C": 0.512, "Molière": 0.556}, "formulas'_errors_in_%_of_r²SCAN's_distance": {"ZBL": 3.5, "Kr–C": -1.0, "Molière": 7.5}, "of_the_methods_but_Hartree–Fock": {"spread_in_%_of_r²SCAN's_distance": 0.1, "against_ZBL": "all stop the atoms closer together"}}]}, "momentum_transfer_cross_section": {"about": "The classical scattering integral of 1 − cos θ over the impact area, at that energy in the centre-of-mass frame, by our own quadrature. A calculated curve counts only where it's positive, so the pair's attraction is left out. The nuclear stopping is the energy that the moving atom loses to one at rest, integrated over the impact area, and so is that area times half its loss in a head-on collision. It's for the elements' mean masses, and leaves out electronic stopping.", "values": [{"energy_eV": 100, "area_Å²": {"r²SCAN": 5.1, "LDA": 5.05, "PBE0": 5.1, "ωB97M-V": 5.11, "Hartree–Fock": 5.15, "MP2": 5.09, "CCSD(T)": 5.11, "ZBL": 5.75, "Kr–C": 4.9, "Molière": 5.31}, "formulas'_errors_in_%_of_r²SCAN's_area": {"ZBL": 12.8, "Kr–C": -3.9, "Molière": 4.1}, "nuclear_stopping": {"Kr on Au": {"energy_in_the_laboratory_eV": 143, "eV_Å²": {"r²SCAN": 304.0, "ZBL": 343.0}}, "Au on Kr": {"energy_in_the_laboratory_eV": 335, "eV_Å²": {"r²SCAN": 716.0, "ZBL": 807.0}}}}, {"energy_eV": 300, "area_Å²": {"r²SCAN": 3.32, "LDA": 3.3, "PBE0": 3.32, "ωB97M-V": 3.32, "Hartree–Fock": 3.34, "MP2": 3.32, "CCSD(T)": 3.33, "ZBL": 3.62, "Kr–C": 3.2, "Molière": 3.59}, "formulas'_errors_in_%_of_r²SCAN's_area": {"ZBL": 8.9, "Kr–C": -3.6, "Molière": 8.2}, "nuclear_stopping": {"Kr on Au": {"energy_in_the_laboratory_eV": 428, "eV_Å²": {"r²SCAN": 595.0, "ZBL": 648.0}}, "Au on Kr": {"energy_in_the_laboratory_eV": 1005, "eV_Å²": {"r²SCAN": 1400.0, "ZBL": 1520.0}}}}, {"energy_eV": 1000, "area_Å²": {"r²SCAN": 1.91, "LDA": 1.9, "PBE0": 1.91, "ωB97M-V": 1.91, "Hartree–Fock": 1.92, "MP2": 1.91, "CCSD(T)": 1.91, "ZBL": 2.05, "Kr–C": 1.85, "Molière": 2.16}, "formulas'_errors_in_%_of_r²SCAN's_area": {"ZBL": 7.2, "Kr–C": -3.2, "Molière": 13.0}, "nuclear_stopping": {"Kr on Au": {"energy_in_the_laboratory_eV": 1425, "eV_Å²": {"r²SCAN": 1140.0, "ZBL": 1220.0}}, "Au on Kr": {"energy_in_the_laboratory_eV": 3350, "eV_Å²": {"r²SCAN": 2680.0, "ZBL": 2870.0}}}}, {"energy_eV": 3000, "area_Å²": {"r²SCAN": 1.05, "LDA": 1.04, "PBE0": 1.05, "ωB97M-V": 1.05, "Hartree–Fock": 1.05, "MP2": 1.05, "CCSD(T)": 1.05, "ZBL": 1.13, "Kr–C": 1.03, "Molière": 1.22}, "formulas'_errors_in_%_of_r²SCAN's_area": {"ZBL": 7.7, "Kr–C": -1.8, "Molière": 16.6}, "nuclear_stopping": {"Kr on Au": {"energy_in_the_laboratory_eV": 4276, "eV_Å²": {"r²SCAN": 1880.0, "ZBL": 2020.0}}, "Au on Kr": {"energy_in_the_laboratory_eV": 10051, "eV_Å²": {"r²SCAN": 4410.0, "ZBL": 4750.0}}}}]}, "electronic_states": {"about": "In r²SCAN. The screening is the energy as a share of the bare nuclei's repulsion. The spin is the excess of electrons with one spin over those with the other, or 2S. Where S² is well over S(S + 1), the determinant mixes several spin states, and its spin needn't be the true ground state's. Other methods' spins are given where their lowest configuration's differs. A dipole is positive if the second atom's end is. The next configuration's energy is over the lowest's, and is given only where one that was run lies within 1 eV. It has to differ in its numbers of σ, π, δ or φ electrons, or of doubly filled orbitals.", "values": [{"distance_Å": 0.35, "screening": 0.0829, "electrons": "40 σ, 47 π, 22 δ, 6 φ", "spin": 5, "S²": 8.77, "highest_filled_level_eV": -3.36, "dipole_D": -2.56, "next_configuration_eV": 0.5, "starts_tried": 23}, {"distance_Å": 0.4, "screening": 0.0654, "electrons": "41 σ, 48 π, 21 δ, 5 φ", "spin": 3, "S²": 3.76, "highest_filled_level_eV": -4.0, "dipole_D": -3.02, "next_configuration_eV": 0.67, "starts_tried": 22}, {"distance_Å": 0.45, "screening": 0.0518, "electrons": "42 σ, 48 π, 21 δ, 4 φ", "spin": 1, "S²": 0.76, "highest_filled_level_eV": -3.02, "dipole_D": -1.05, "starts_tried": 17}, {"distance_Å": 0.5, "screening": 0.0409, "electrons": "42 σ, 48 π, 21 δ, 4 φ", "spin": 1, "S²": 0.77, "highest_filled_level_eV": -1.73, "dipole_D": 2.71, "next_configuration_eV": 0.01, "starts_tried": 20}, {"distance_Å": 0.6, "screening": 0.0262, "electrons": "43 σ, 48 π, 20 δ, 4 φ", "spin": 1, "S²": 0.76, "highest_filled_level_eV": -2.87, "dipole_D": 0.18, "next_configuration_eV": 0.8, "starts_tried": 14}, {"distance_Å": 0.7, "screening": 0.0177, "electrons": "43 σ, 48 π, 20 δ, 4 φ", "spin": 1, "S²": 0.75, "highest_filled_level_eV": -2.48, "dipole_D": -1.76, "starts_tried": 10}, {"distance_Å": 0.8, "screening": 0.0123, "electrons": "43 σ, 48 π, 20 δ, 4 φ", "spin": 1, "S²": 0.75, "highest_filled_level_eV": -2.33, "dipole_D": -2.43, "starts_tried": 8}, {"distance_Å": 0.9, "screening": 0.00848, "electrons": "43 σ, 48 π, 20 δ, 4 φ", "spin": 1, "S²": 0.75, "highest_filled_level_eV": -2.55, "dipole_D": -1.97, "starts_tried": 6}, {"distance_Å": 1.0, "screening": 0.00586, "electrons": "43 σ, 48 π, 20 δ, 4 φ", "spin": 1, "S²": 0.75, "highest_filled_level_eV": -2.81, "dipole_D": -1.92, "starts_tried": 6}, {"distance_Å": 1.1, "screening": 0.00407, "electrons": "43 σ, 48 π, 20 δ, 4 φ", "spin": 1, "S²": 0.75, "highest_filled_level_eV": -3.06, "dipole_D": -1.89, "starts_tried": 6}, {"distance_Å": 1.2, "screening": 0.00285, "electrons": "43 σ, 48 π, 20 δ, 4 φ", "spin": 1, "S²": 0.75, "highest_filled_level_eV": -3.28, "dipole_D": -1.89, "starts_tried": 6}, {"distance_Å": 1.3, "screening": 0.00201, "electrons": "43 σ, 48 π, 20 δ, 4 φ", "spin": 1, "S²": 0.75, "highest_filled_level_eV": -3.46, "dipole_D": -1.97, "starts_tried": 6}, {"distance_Å": 1.4, "screening": 0.00141, "electrons": "43 σ, 48 π, 20 δ, 4 φ", "spin": 1, "S²": 0.75, "highest_filled_level_eV": -3.6, "dipole_D": -2.12, "starts_tried": 6}, {"distance_Å": 1.5, "screening": 0.000987, "electrons": "43 σ, 48 π, 20 δ, 4 φ", "spin": 1, "S²": 0.76, "highest_filled_level_eV": -3.73, "dipole_D": -2.29, "starts_tried": 6}, {"distance_Å": 1.6, "screening": 0.000685, "electrons": "43 σ, 48 π, 20 δ, 4 φ", "spin": 1, "S²": 0.76, "highest_filled_level_eV": -3.88, "dipole_D": -2.47, "starts_tried": 6}, {"distance_Å": 1.8, "screening": 0.000321, "electrons": "43 σ, 48 π, 20 δ, 4 φ", "spin": 1, "S²": 0.76, "highest_filled_level_eV": -4.2, "dipole_D": -2.74, "starts_tried": 6}, {"distance_Å": 2.0, "screening": 0.000144, "electrons": "43 σ, 48 π, 20 δ, 4 φ", "spin": 1, "S²": 0.76, "highest_filled_level_eV": -4.57, "dipole_D": -2.81, "starts_tried": 5}, {"distance_Å": 2.2, "screening": 6.13e-05, "electrons": "43 σ, 48 π, 20 δ, 4 φ", "spin": 1, "S²": 0.76, "highest_filled_level_eV": -4.93, "dipole_D": -2.68, "starts_tried": 8}, {"distance_Å": 2.4, "screening": 2.43e-05, "electrons": "43 σ, 48 π, 20 δ, 4 φ", "spin": 1, "S²": 0.75, "highest_filled_level_eV": -5.24, "dipole_D": -2.37, "starts_tried": 8}, {"distance_Å": 2.6, "screening": 7.89e-06, "electrons": "43 σ, 48 π, 20 δ, 4 φ", "spin": 1, "S²": 0.75, "highest_filled_level_eV": -5.5, "dipole_D": -1.93, "starts_tried": 8}, {"distance_Å": 2.8, "screening": 5.49e-07, "electrons": "43 σ, 48 π, 20 δ, 4 φ", "spin": 1, "S²": 0.75, "highest_filled_level_eV": -5.72, "dipole_D": -1.48, "starts_tried": 8}, {"distance_Å": 3.0, "screening": -2.78e-06, "electrons": "43 σ, 48 π, 20 δ, 4 φ", "spin": 1, "S²": 0.75, "highest_filled_level_eV": -5.9, "dipole_D": -1.07, "starts_tried": 8}]}, "convergence_with_the_basis": [{"distance_Å": 0.5, "r²SCAN_eV": {"double_zeta": 3381.3, "triple_zeta": 3353.8, "quadruple_zeta": 3350.0}, "triple_over_quadruple_in_%": 0.1}, {"distance_Å": 1.0, "r²SCAN_eV": {"double_zeta": 242.0, "triple_zeta": 239.9, "quadruple_zeta": 238.7}, "triple_over_quadruple_in_%": 0.5}, {"distance_Å": 1.5, "r²SCAN_eV": {"double_zeta": 27.42, "triple_zeta": 26.95, "quadruple_zeta": 26.78}, "triple_over_quadruple_in_%": 0.6}, {"distance_Å": 2.0, "r²SCAN_eV": {"double_zeta": 3.032, "triple_zeta": 2.943, "quadruple_zeta": 2.914}, "triple_over_quadruple_in_%": 1.0}], "against_VASP": {"about": "How close VASP's PAW files can come. These are other runs than those above: r²SCAN without spin and with Fermi smearing of 0.3 eV, for the pair and its atoms, so that both codes treat spin and occupations alike. The values are free energies. VASP had its PBE-made files, a cubic box of 11 Å and the stated cutoff. Its error is against PySCF with all electrons, and includes those of its frozen cores, its overlapping spheres, its cutoff and its box, and that of PySCF's basis. The box's reached 3.5% in tests with Cs, at 3 eV. VASP's error is given as a percentage only where the all-electron repulsion is over 3 eV. A null is a run that didn't converge or finish, as VASP's may not where its spheres overlap far.", "values": [{"distance_Å": 1.1, "all_electrons_eV": 151.6, "VASP_eV": {"Kr and Au at 400 eV": 140.4, "Kr_GW and Au_sv_GW at 900 eV": 130.9}, "error_in_%": {"Kr and Au at 400 eV": -7.4, "Kr_GW and Au_sv_GW at 900 eV": -13.7}}, {"distance_Å": 1.2, "all_electrons_eV": 97.39, "VASP_eV": {"Kr and Au at 400 eV": 97.09, "Kr_GW and Au_sv_GW at 900 eV": 87.7}, "error_in_%": {"Kr and Au at 400 eV": -0.3, "Kr_GW and Au_sv_GW at 900 eV": -9.9}}, {"distance_Å": 1.3, "all_electrons_eV": 63.31, "VASP_eV": {"Kr and Au at 400 eV": 65.77, "Kr_GW and Au_sv_GW at 900 eV": 59.4}, "error_in_%": {"Kr and Au at 400 eV": 3.9, "Kr_GW and Au_sv_GW at 900 eV": -6.2}}, {"distance_Å": 1.4, "all_electrons_eV": 41.41, "VASP_eV": {"Kr and Au at 400 eV": 43.72, "Kr_GW and Au_sv_GW at 900 eV": 40.23}, "error_in_%": {"Kr and Au at 400 eV": 5.6, "Kr_GW and Au_sv_GW at 900 eV": -2.9}}, {"distance_Å": 1.5, "all_electrons_eV": 27.12, "VASP_eV": {"Kr and Au at 400 eV": 28.66, "Kr_GW and Au_sv_GW at 900 eV": 27.01}, "error_in_%": {"Kr and Au at 400 eV": 5.7, "Kr_GW and Au_sv_GW at 900 eV": -0.4}}, {"distance_Å": 1.6, "all_electrons_eV": 17.73, "VASP_eV": {"Kr and Au at 400 eV": 18.64, "Kr_GW and Au_sv_GW at 900 eV": 17.92}, "error_in_%": {"Kr and Au at 400 eV": 5.2, "Kr_GW and Au_sv_GW at 900 eV": 1.1}}, {"distance_Å": 1.8, "all_electrons_eV": 7.494, "VASP_eV": {"Kr and Au at 400 eV": 7.807, "Kr_GW and Au_sv_GW at 900 eV": 7.631}, "error_in_%": {"Kr and Au at 400 eV": 4.2, "Kr_GW and Au_sv_GW at 900 eV": 1.8}}, {"distance_Å": 2.0, "all_electrons_eV": 3.12, "VASP_eV": {"Kr and Au at 400 eV": 3.243, "Kr_GW and Au_sv_GW at 900 eV": 3.165}, "error_in_%": {"Kr and Au at 400 eV": 4.0, "Kr_GW and Au_sv_GW at 900 eV": 1.5}}, {"distance_Å": 2.2, "all_electrons_eV": 1.268, "VASP_eV": {"Kr and Au at 400 eV": 1.318, "Kr_GW and Au_sv_GW at 900 eV": 1.285}}, {"distance_Å": 2.4, "all_electrons_eV": 0.486, "VASP_eV": {"Kr and Au at 400 eV": 0.509, "Kr_GW and Au_sv_GW at 900 eV": 0.493}}]}, "run_times": ["a free atom's levels in PySCF, in r²SCAN and then Hartree–Fock, to choose its frozen core, 2 runs (1 atoms): 3 to 28 s each on 16 vCPUs (AMD EPYC, Intel Xeon).", "all-electron runs of a free atom in PySCF: a search of its configurations in r²SCAN, and then LDA, PBE0, ωB97M-V, Hartree–Fock, MP2 and CCSD(T), 2 runs (1 atoms): 44 to 216 s each on 16 vCPUs (AMD EPYC, Intel Xeon).", "all-electron runs of the pair at each distance in PySCF: a search of its configurations in r²SCAN, and then LDA, PBE0, ωB97M-V, Hartree–Fock, MP2 and CCSD(T) (2 atoms): 3,124 s on 32 vCPUs (AMD EPYC).", "a search of the pair's configurations, in all-electron Hartree–Fock in PySCF (2 atoms): 790 s on 32 vCPUs (AMD EPYC).", "all-electron runs of a free atom in PySCF, from each high-spin filling of its s and d orbitals: r²SCAN, LDA, PBE0, ωB97M-V, Hartree–Fock, MP2 and CCSD(T) (1 atoms): 109 s on 16 vCPUs (AMD EPYC).", "all-electron r²SCAN single points without spin in PySCF, of the pair and its atoms (2 atoms): 237 s on 16 vCPUs (AMD EPYC)."]}